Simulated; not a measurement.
{"material": "Ga on 3C-SiC(110)", "family": "contacts to silicon carbide", "design": {"semiconductor": "3C-SiC", "face": "(110)", "contact": "Ga"}, "name": "Ga on 3C-SiC(110)", "semiconductor": "3C-SiC", "semiconductor_face": "(110)", "contact": "Ga", "contact_structure": "α-gallium", "contact_space_group": "Cmce", "spin": "none, so any magnetic order is left out", "terminating_element": null, "segregated_element": null, "method": "Periodic cells of alternating semiconductor and contact, each with two interfaces and its own orientation of the contact, which takes the strain. The learned potential PET-MAD chose each cell's endings and arrangement. Our DFT code then relaxed all but the semiconductor's middle in r²SCAN (PAW, 480 eV). That build's own runs of the bulk crystals set its energies and levels against tables of the crystals' lattices, energies of formation and HSE06 band edges. Those tables and the comparison with measurements were made beforehand, with older builds of our DFT code. The potential searched cell 1 twice, on slabs with 6 and with 12 Å of the contact, and the first structure was kept unless the second was over 0.02 J/m² lower by that potential. A barrier joins r²SCAN's Fermi level to the bulk's HSE06 band edges through the electrostatic potential in that middle, with spin–orbit coupling in the valence edge. It and the interface energy are means of the cell's two interfaces. The interface energy is against the bulk semiconductor and the strained contact, whose strain energy is the learned potential's, at the chemical potentials given, which are in the middle of any range that is left free, and against the pure element for any added atoms. That with no reservoir has each cell at the potentials that favour it least, of those that the two crystals allow. A relaxation has settled once its forces are under 0.12 eV/Å and the next step promises under 0.03 eV, or once they are under 0.35 eV/Å and two steps have gained under 0.03 eV.", "check_against_measurements": {"summary": "This method failed its comparison with measurements on such contacts. Against 8 published barriers of cleanly laid or reacted contacts on bare 6H-SiC, it was 0.39 eV off (root mean square), and 0.18 eV too high on average. Seven more, on oxygen-covered 3C-SiC, were 0.71 eV too low. Over all 15, the difference between two contacts was 0.51 eV off, which is worse than the 0.41 eV of predicting none, and had the right sign in only 12 of 23 pairs that differ by 0.2 eV or more. Most compounds, and interface energies, are unchecked. The calculated gaps are 0.11 to 0.14 eV under the measured ones in Hara's thesis (Kyoto University). So these values are this method's, and aren't known to be a real contact's.", "properties": {}}, "notes": ["every interface is clean and at 0 K; the search lets the outer 3 to 4 Å of each crystal mix, which for a reactive metal can take up most or all of the contact, as that may be only 11 Å thick", "the search is short and can miss the lowest arrangement, and the barriers have no image lowering or band bending", "the k-mesh is shifted to leave out the zone's centre, so states at a band's very edge aren't sampled; a negative barrier means that the Fermi level lies in the band, and its size is rough", "VASP supplied the band edges' small steps from the k-mesh to the true extrema, and the spin–orbit shift"], "caution": "Some of these results are doubtful; see the notes after them.", "electron_barrier_eV": 0.73, "hole_barrier_eV": 1.5, "hse06_band_gap_eV": 2.22, "interface_energy_J_per_m2": 1.91, "interface_energy_with_no_reservoir_J_per_m2": 1.91, "values_are": "means over the cells", "cells_without_a_result": 0, "barrier_standard_error_eV": 0.16, "barrier_standard_error_is": "from the 0.27 eV by which such a contact's cells usually scatter", "chemical_potentials_against_the_elements_eV": {"Si": -0.36, "C": -0.36, "Ga": 0.0}, "cells": [{"contact_face": "(111)", "contact_strains_percent": [5.2, -2.6], "area_angstrom2": 53.6, "formula": "C56Ga34Si56", "electron_barrier_eV": 0.68, "hole_barrier_eV": 1.54, "interface_energy_J_per_m2": 1.81, "rough_electron_barriers_at_the_semiconductors_upper_and_lower_faces_from_the_field_in_its_middle_eV": [0.59, 0.78], "k_mesh": [6, 4, 1], "largest_force_eV_per_angstrom": 0.092, "relaxation_settled": true, "thickest_mixed_layer_angstrom": 0.0, "contact_atoms": 34, "contact_atoms_over_3.6_angstrom_from_the_semiconductors": 22, "structure_from_the_learned_potential": {"lattice_angstrom": [[-6.157, 0.0, 0.0], [-3.079, -8.707, 0.0], [0.316, -2.875, 34.418]], "species": ["Ga", "Ga", "Ga", "Ga", "Ga", "Ga", "Ga", "Ga", "Ga", "Ga", "C", "Si", "C", "C", "Si", "Si", "Si", "C", "C", "Si", "Si", "Si", "C", "C", "C", "Si", "Si", "C", "Si", "C", "Si", "C", "Si", "C", "C", "C", "C", "C", "Si", "Si", "Si", "Si", "Si", "C", "Si", "C", "Si", "C", "Si", "C", "Si", "C", "Si", "C", "Si", "C", "Si", "C", "Si", "C", "Si", "C", "Si", "C", "Si", "C", "Si", "C", "Si", "C", "Si", "C", "Si", "C", "Si", "C", "Si", "C", "Si", "C", "Si", "C", "Si", "C", "Si", "C", "Si", "C", "Si", "C", "Si", "C", "Si", "C", "Si", "C", "Si", "C", "Si", "C", "Si", "C", "Si", "C", "Si", "C", "Si", "C", "Si", "C", "Si", "Si", "C", "C", "Si", "C", "Si", "C", "Si", "Si", "C", "C", "Ga", "Ga", "Ga", "Ga", "Ga", "Ga", "Ga", "Ga", "Ga", "Ga", "Ga", "Ga", "Ga", "Ga", "Ga", "Ga", "Ga", "Ga", "Ga", "Ga", "Ga", "Ga", "Ga", "Ga"], "cartesian_positions_angstrom": [[-3.36, -3.766, -15.734], [-5.047, -8.212, -15.394], [-5.729, -1.46, -15.878], [-7.481, -5.304, -15.392], [-7.486, -7.351, -14.088], [-4.838, -2.797, -13.941], [-6.467, -4.312, -13.141], [-2.833, -4.055, -13.08], [-5.532, -8.363, -12.896], [-3.008, -8.998, -13.409], [-3.106, -5.465, -11.61], [-4.568, -2.086, -11.56], [-3.016, -1.058, -11.529], [-6.19, -5.431, -11.501], [-4.667, -6.508, -11.539], [-1.554, -2.216, -11.523], [-7.697, -6.506, -11.553], [-6.173, -1.133, -11.556], [-4.603, -3.258, -10.052], [-6.154, -4.342, -10.004], [-3.084, -4.374, -10.034], [-6.144, -8.698, -9.995], [-7.704, -7.634, -10.04], [-4.613, -7.604, -9.986], [-1.548, -3.287, -9.987], [-3.091, -8.709, -10.038], [-4.615, -2.173, -8.483], [-3.08, -1.084, -8.463], [-7.696, -6.529, -8.483], [-3.078, -5.442, -8.479], [-1.545, -2.175, -8.465], [-6.153, -5.438, -8.466], [-4.615, -6.525, -8.457], [-6.159, -1.089, -8.487], [-4.618, -3.264, -6.94], [-7.697, -7.618, -6.939], [-4.617, -7.62, -6.923], [-1.539, -3.264, -6.926], [-6.158, -8.706, -6.925], [-6.158, -4.353, -6.928], [-3.077, -4.352, -6.935], [-3.078, -8.708, -6.937], [-7.697, -6.53, -5.392], [-6.156, -1.088, -5.393], [-4.616, -6.53, -5.386], [-3.079, -1.088, -5.387], [-4.618, -2.177, -5.392], [-6.156, -5.442, -5.388], [-1.539, -2.176, -5.387], [-3.079, -5.44, -5.392], [-6.157, -4.354, -3.848], [-7.696, -7.619, -3.848], [-3.079, -4.354, -3.848], [-4.618, -7.619, -3.848], [-3.079, 0.0, -3.848], [-4.618, -3.265, -3.848], [0.0, 0.0, -3.848], [-1.539, -3.265, -3.848], [-4.618, -2.177, -2.309], [-6.157, -5.442, -2.309], [-1.539, -2.177, -2.309], [-3.079, -5.442, -2.309], [-4.618, -6.531, -2.309], [-3.079, -1.088, -2.309], [-7.696, -6.531, -2.309], [-6.157, -1.088, -2.309], [-3.079, 0.0, -0.77], [-4.618, -3.265, -0.77], [0.0, 0.0, -0.77], [-1.539, -3.265, -0.77], [-3.079, -4.354, -0.77], [-4.618, -7.619, -0.77], [-6.157, -4.354, -0.77], [-7.696, -7.619, -0.77], [-4.618, -6.531, 0.77], [-3.079, -1.088, 0.77], [-7.696, -6.531, 0.77], [-6.157, -1.088, 0.77], [-1.539, -2.177, 0.77], [-3.079, -5.442, 0.77], [-4.618, -2.177, 0.77], [-6.157, -5.442, 0.77], [-3.079, -4.354, 2.309], [-4.618, -7.619, 2.309], [-6.157, -4.354, 2.309], [-7.696, -7.619, 2.309], [0.0, 0.0, 2.309], [-1.539, -3.265, 2.309], [-3.079, 0.0, 2.309], [-4.618, -3.265, 2.309], [-1.539, -2.177, 3.848], [-3.079, -5.442, 3.848], [-4.618, -2.177, 3.848], [-6.157, -5.442, 3.848], [-7.696, -6.531, 3.848], [-6.157, -1.088, 3.848], [-4.618, -6.531, 3.848], [-3.079, -1.088, 3.848], [-0.004, 0.002, 5.384], [-1.536, -3.27, 5.379], [-3.083, 0.003, 5.391], [-4.613, -3.267, 5.397], [-6.154, -4.354, 5.396], [-7.7, -7.62, 5.392], [-3.074, -4.354, 5.384], [-4.623, -7.618, 5.391], [-1.551, -2.186, 6.91], [-6.158, -1.104, 6.919], [-7.695, -6.55, 6.941], [-3.077, -5.446, 6.92], [-4.608, -6.528, 6.93], [-4.62, -2.183, 6.943], [-3.076, -1.086, 6.95], [-6.165, -5.455, 6.968], [-9.207, -8.715, 8.445], [-1.604, -3.268, 8.444], [-6.226, -4.317, 8.483], [-7.649, -7.659, 8.496], [-3.125, -4.353, 8.47], [-6.069, -8.665, 8.486], [-4.544, -7.597, 8.473], [-4.678, -3.267, 8.503], [-1.666, -1.804, 9.839], [-7.752, -6.279, 9.979], [-5.158, -1.945, 9.979], [-4.17, -6.233, 9.947], [-5.889, -5.053, 11.269], [-3.51, -0.834, 11.507], [-3.051, -7.149, 12.089], [-1.464, -2.858, 12.13], [-3.095, -4.624, 12.909], [-1.502, -0.146, 13.063], [-6.624, -7.157, 12.505], [-5.014, -2.917, 12.47], [-0.484, -2.095, 14.495], [-2.151, -6.49, 14.541], [-3.122, 0.581, 15.049], [-4.61, -3.795, 14.966], [-4.631, -1.142, 16.031], [-6.112, -5.537, 15.911], [-3.635, -8.238, 15.608], [-2.034, -3.887, 15.364], [-3.66, -2.987, 17.435], [-5.305, -7.361, 17.602], [-6.277, -0.596, 18.071], [-7.834, -4.776, 17.816]]}, "structure_relaxed_in_r2scan": {"lattice_angstrom": [[-6.157, 0.0, 0.0], [-3.079, -8.707, 0.0], [0.348, -2.822, 34.461]], "species": ["Ga", "Ga", "Ga", "Ga", "Ga", "Ga", "Ga", "Ga", "Ga", "Ga", "C", "Si", "C", "C", "Si", "Si", "Si", "C", "C", "Si", "Si", "Si", "C", "C", "C", "Si", "Si", "C", "Si", "C", "Si", "C", "Si", "C", "C", "C", "C", "C", "Si", "Si", "Si", "Si", "Si", "C", "Si", "C", "Si", "C", "Si", "C", "Si", "C", "Si", "C", "Si", "C", "Si", "C", "Si", "C", "Si", "C", "Si", "C", "Si", "C", "Si", "C", "Si", "C", "Si", "C", "Si", "C", "Si", "C", "Si", "C", "Si", "C", "Si", "C", "Si", "C", "Si", "C", "Si", "C", "Si", "C", "Si", "C", "Si", "C", "Si", "C", "Si", "C", "Si", "C", "Si", "C", "Si", "C", "Si", "C", "Si", "C", "Si", "C", "Si", "Si", "C", "C", "Si", "C", "Si", "C", "Si", "Si", "C", "C", "Ga", "Ga", "Ga", "Ga", "Ga", "Ga", "Ga", "Ga", "Ga", "Ga", "Ga", "Ga", "Ga", "Ga", "Ga", "Ga", "Ga", "Ga", "Ga", "Ga", "Ga", "Ga", "Ga", "Ga"], "cartesian_positions_angstrom": [[-3.401, -3.777, -15.765], [-4.992, -8.263, -15.382], [-5.764, -1.47, -15.887], [-7.532, -5.3, -15.361], [-7.497, -7.415, -14.174], [-4.841, -2.784, -13.94], [-6.482, -4.296, -13.145], [-2.827, -4.065, -13.095], [-5.569, -8.347, -12.905], [-3.045, -8.971, -13.372], [-3.094, -5.485, -11.614], [-4.562, -2.076, -11.563], [-3.01, -1.046, -11.531], [-6.186, -5.42, -11.513], [-4.67, -6.516, -11.553], [-1.55, -2.216, -11.529], [-7.676, -6.51, -11.539], [-6.171, -1.129, -11.534], [-4.594, -3.26, -10.059], [-6.153, -4.336, -10.01], [-3.078, -4.383, -10.036], [-6.132, -8.696, -9.991], [-7.7, -7.638, -10.03], [-4.61, -7.596, -9.978], [-1.546, -3.285, -9.984], [-3.096, -8.704, -10.024], [-4.611, -2.174, -8.489], [-3.077, -1.084, -8.459], [-7.692, -6.525, -8.482], [-3.074, -5.442, -8.473], [-1.543, -2.18, -8.465], [-6.15, -5.435, -8.467], [-4.611, -6.525, -8.455], [-6.158, -1.093, -8.481], [-4.616, -3.264, -6.942], [-7.695, -7.617, -6.937], [-4.616, -7.618, -6.92], [-1.538, -3.263, -6.922], [-6.155, -8.706, -6.924], [-6.156, -4.353, -6.93], [-3.074, -4.352, -6.934], [-3.077, -8.71, -6.936], [-7.696, -6.53, -5.393], [-6.155, -1.087, -5.39], [-4.616, -6.531, -5.387], [-3.078, -1.087, -5.385], [-4.616, -2.178, -5.395], [-6.156, -5.44, -5.387], [-1.538, -2.176, -5.388], [-3.078, -5.44, -5.39], [-6.157, -4.354, -3.848], [-7.696, -7.619, -3.848], [-3.079, -4.354, -3.848], [-4.618, -7.619, -3.848], [-3.079, 0.0, -3.848], [-4.618, -3.265, -3.848], [0.0, 0.0, -3.848], [-1.539, -3.265, -3.848], [-4.618, -2.177, -2.309], [-6.157, -5.442, -2.309], [-1.539, -2.177, -2.309], [-3.079, -5.442, -2.309], [-4.618, -6.531, -2.309], [-3.079, -1.088, -2.309], [-7.696, -6.531, -2.309], [-6.157, -1.088, -2.309], [-3.079, 0.0, -0.77], [-4.618, -3.265, -0.77], [0.0, 0.0, -0.77], [-1.539, -3.265, -0.77], [-3.079, -4.354, -0.77], [-4.618, -7.619, -0.77], [-6.157, -4.354, -0.77], [-7.696, -7.619, -0.77], [-4.618, -6.531, 0.77], [-3.079, -1.088, 0.77], [-7.696, -6.531, 0.77], [-6.157, -1.088, 0.77], [-1.539, -2.177, 0.77], [-3.079, -5.442, 0.77], [-4.618, -2.177, 0.77], [-6.157, -5.442, 0.77], [-3.079, -4.354, 2.309], [-4.618, -7.619, 2.309], [-6.157, -4.354, 2.309], [-7.696, -7.619, 2.309], [0.0, 0.0, 2.309], [-1.539, -3.265, 2.309], [-3.079, 0.0, 2.309], [-4.618, -3.265, 2.309], [-1.539, -2.177, 3.848], [-3.079, -5.442, 3.848], [-4.618, -2.177, 3.848], [-6.157, -5.442, 3.848], [-7.696, -6.531, 3.848], [-6.157, -1.088, 3.848], [-4.618, -6.531, 3.848], [-3.079, -1.088, 3.848], [-0.004, 0.002, 5.384], [-1.535, -3.271, 5.374], [-3.082, 0.002, 5.394], [-4.611, -3.268, 5.396], [-6.154, -4.358, 5.401], [-7.7, -7.618, 5.392], [-3.071, -4.359, 5.387], [-4.622, -7.614, 5.387], [-1.553, -2.193, 6.908], [-6.162, -1.103, 6.908], [-7.693, -6.55, 6.946], [-3.072, -5.435, 6.924], [-4.596, -6.522, 6.928], [-4.621, -2.176, 6.939], [-3.072, -1.085, 6.944], [-6.159, -5.455, 6.969], [-9.208, -8.721, 8.439], [-1.603, -3.271, 8.442], [-6.213, -4.319, 8.495], [-7.64, -7.681, 8.495], [-3.138, -4.346, 8.498], [-6.044, -8.667, 8.488], [-4.528, -7.586, 8.464], [-4.684, -3.24, 8.494], [-1.657, -1.821, 9.839], [-7.82, -6.341, 10.003], [-5.19, -1.971, 10.024], [-4.178, -6.234, 9.954], [-5.972, -5.112, 11.129], [-3.459, -0.846, 11.434], [-3.046, -7.199, 12.091], [-1.393, -2.957, 12.039], [-3.028, -4.618, 12.951], [-1.526, -0.083, 13.103], [-6.631, -7.2, 12.507], [-5.001, -3.089, 12.422], [-0.488, -2.088, 14.396], [-2.176, -6.475, 14.554], [-3.126, 0.624, 15.094], [-4.604, -3.744, 15.029], [-4.671, -1.1, 15.988], [-6.129, -5.493, 15.958], [-3.642, -8.197, 15.634], [-1.999, -3.822, 15.384], [-3.694, -2.903, 17.491], [-5.346, -7.36, 17.616], [-6.293, -0.511, 18.095], [-7.89, -4.688, 17.838]]}}, {"contact_face": "(021)", "contact_strains_percent": [4.2, -2.5], "area_angstrom2": 53.6, "formula": "C56Ga40Si56", "electron_barrier_eV": 0.67, "hole_barrier_eV": 1.56, "interface_energy_J_per_m2": 2.08, "rough_electron_barriers_at_the_semiconductors_upper_and_lower_faces_from_the_field_in_its_middle_eV": [0.61, 0.72], "k_mesh": [6, 4, 1], "largest_force_eV_per_angstrom": 0.089, "relaxation_settled": true, "thickest_mixed_layer_angstrom": 0.0, "contact_atoms": 40, "contact_atoms_over_3.6_angstrom_from_the_semiconductors": 27, "structure_from_the_learned_potential": {"lattice_angstrom": [[-6.157, 0.0, 0.0], [-3.079, -8.707, 0.0], [-2.955, 0.62, 35.849]], "species": ["Ga", "Ga", "Ga", "Ga", "Ga", "Ga", "Ga", "Ga", "Ga", "Ga", "Ga", "Ga", "Ga", "C", "Si", "Si", "Si", "C", "Si", "C", "C", "C", "Si", "C", "Si", "C", "C", "Si", "Si", "Si", "C", "Si", "C", "Si", "C", "Si", "C", "Si", "C", "Si", "C", "Si", "C", "Si", "C", "Si", "C", "Si", "C", "Si", "C", "Si", "C", "Si", "C", "Si", "C", "Si", "C", "Si", "C", "Si", "C", "Si", "C", "Si", "C", "Si", "C", "Si", "C", "Si", "C", "Si", "C", "Si", "C", "Si", "C", "Si", "C", "Si", "C", "Si", "C", "Si", "C", "Si", "C", "Si", "C", "Si", "C", "Si", "Si", "Si", "Si", "C", "C", "C", "C", "C", "C", "Si", "Si", "Si", "C", "C", "Si", "Si", "C", "Si", "C", "Si", "Si", "C", "C", "Si", "C", "Si", "C", "Si", "C", "C", "Si", "Ga", "Ga", "Ga", "Ga", "Ga", "Ga", "Ga", "Ga", "Ga", "Ga", "Ga", "Ga", "Ga", "Ga", "Ga", "Ga", "Ga", "Ga", "Ga", "Ga", "Ga", "Ga", "Ga", "Ga", "Ga", "Ga", "Ga"], "cartesian_positions_angstrom": [[-7.303, -6.109, -15.301], [-0.651, -2.457, -13.024], [-4.255, -2.124, -13.483], [-5.487, -9.264, -12.093], [-7.736, -5.285, -12.285], [-5.414, -6.315, -12.686], [-3.182, -7.336, -11.975], [-1.714, -2.892, -10.752], [-4.549, -2.644, -10.913], [-3.355, -4.925, -10.436], [-6.007, -4.736, -10.344], [-5.852, -8.312, -9.82], [-8.681, -8.481, -9.939], [-3.121, -5.572, -8.523], [-1.513, -2.062, -8.463], [-4.583, -2.049, -8.476], [-4.691, -6.6, -8.42], [-6.192, -5.49, -8.472], [-7.697, -6.588, -8.426], [-6.125, -1.018, -8.426], [-3.04, -1.031, -8.382], [-1.534, -3.271, -6.998], [-3.078, -4.37, -7.019], [-4.608, -3.266, -7.008], [-6.155, -4.348, -6.994], [-4.619, -7.624, -6.857], [-7.684, -7.628, -6.864], [-3.074, -8.69, -6.877], [-6.146, -8.708, -6.851], [-7.691, -6.497, -5.377], [-6.162, -1.11, -5.38], [-4.613, -6.502, -5.373], [-3.083, -1.116, -5.358], [-4.618, -2.196, -5.399], [-6.149, -5.412, -5.411], [-1.545, -2.2, -5.401], [-3.077, -5.414, -5.415], [-6.157, -4.354, -3.848], [-7.696, -7.619, -3.848], [-3.079, -4.354, -3.848], [-4.618, -7.619, -3.848], [-3.079, 0.0, -3.848], [-4.618, -3.265, -3.848], [0.0, 0.0, -3.848], [-1.539, -3.265, -3.848], [-4.618, -2.177, -2.309], [-6.157, -5.442, -2.309], [-1.539, -2.177, -2.309], [-3.079, -5.442, -2.309], [-4.618, -6.531, -2.309], [-3.079, -1.088, -2.309], [-7.696, -6.531, -2.309], [-6.157, -1.088, -2.309], [-3.079, 0.0, -0.77], [-4.618, -3.265, -0.77], [0.0, 0.0, -0.77], [-1.539, -3.265, -0.77], [-3.079, -4.354, -0.77], [-4.618, -7.619, -0.77], [-6.157, -4.354, -0.77], [-7.696, -7.619, -0.77], [-4.618, -6.531, 0.77], [-3.079, -1.088, 0.77], [-7.696, -6.531, 0.77], [-6.157, -1.088, 0.77], [-1.539, -2.177, 0.77], [-3.079, -5.442, 0.77], [-4.618, -2.177, 0.77], [-6.157, -5.442, 0.77], [-3.079, -4.354, 2.309], [-4.618, -7.619, 2.309], [-6.157, -4.354, 2.309], [-7.696, -7.619, 2.309], [0.0, 0.0, 2.309], [-1.539, -3.265, 2.309], [-3.079, 0.0, 2.309], [-4.618, -3.265, 2.309], [-1.539, -2.177, 3.848], [-3.079, -5.442, 3.848], [-4.618, -2.177, 3.848], [-6.157, -5.442, 3.848], [-7.696, -6.531, 3.848], [-6.157, -1.088, 3.848], [-4.618, -6.531, 3.848], [-3.079, -1.088, 3.848], [-0.002, -0.003, 5.394], [-1.541, -3.264, 5.388], [-3.08, -0.003, 5.392], [-4.619, -3.261, 5.395], [-6.157, -4.351, 5.387], [-7.699, -7.619, 5.386], [-3.081, -4.352, 5.388], [-4.62, -7.619, 5.389], [-4.619, -6.534, 6.929], [-7.697, -6.53, 6.92], [-1.541, -2.174, 6.93], [-4.621, -2.173, 6.943], [-6.158, -5.437, 6.927], [-3.081, -5.441, 6.922], [-3.079, -1.091, 6.939], [-6.161, -1.089, 6.942], [-4.616, -7.643, 8.467], [-7.694, -7.641, 8.447], [-6.163, -4.329, 8.456], [-3.082, -4.333, 8.45], [-6.158, -8.726, 8.488], [-1.545, -3.239, 8.482], [-4.623, -3.245, 8.498], [-9.232, -8.726, 8.493], [-4.625, -6.53, 9.978], [-6.16, -5.451, 9.957], [-7.702, -6.534, 9.95], [-3.079, -5.458, 9.939], [-1.535, -2.168, 10.059], [-4.614, -2.181, 10.092], [-3.084, -1.085, 10.082], [-6.162, -1.083, 10.088], [-3.004, -4.408, 11.472], [-4.668, -7.557, 11.544], [-6.113, -4.395, 11.501], [-7.749, -7.578, 11.496], [-6.198, -8.611, 11.576], [-4.562, -3.368, 11.568], [-1.482, -3.318, 11.544], [-3.13, -8.615, 11.592], [-5.194, -6.24, 13.02], [-8.079, -6.156, 12.901], [-1.607, -2.395, 13.319], [-4.382, -2.856, 13.53], [-3.256, -0.595, 13.971], [-5.912, -0.668, 13.982], [-3.811, -4.992, 14.863], [-5.328, -7.309, 15.436], [-6.32, -3.388, 15.274], [-3.105, -0.902, 16.667], [-7.494, -5.692, 15.279], [-4.815, -4.269, 17.237], [-6.253, 0.137, 16.351], [-7.346, -7.245, 17.338], [-2.399, -3.383, 16.749], [-4.426, -6.721, 17.994], [-6.424, -2.035, 17.614], [-4.214, -0.228, 19.404], [-8.443, -5.046, 18.677], [-4.499, -2.802, 19.339], [-6.781, 0.11, 19.715], [-6.451, -6.376, 19.766], [-1.984, -2.113, 19.671], [-3.431, 0.528, 21.786], [-7.736, -4.291, 21.134], [-5.376, -3.284, 21.624], [-0.922, 1.207, 22.18]]}, "structure_relaxed_in_r2scan": {"lattice_angstrom": [[-6.157, 0.0, 0.0], [-3.079, -8.707, 0.0], [-2.954, 0.758, 35.887]], "species": ["Ga", "Ga", "Ga", "Ga", "Ga", "Ga", "Ga", "Ga", "Ga", "Ga", "Ga", "Ga", "Ga", "C", "Si", "Si", "Si", "C", "Si", "C", "C", "C", "Si", "C", "Si", "C", "C", "Si", "Si", "Si", "C", "Si", "C", "Si", "C", "Si", "C", "Si", "C", "Si", "C", "Si", "C", "Si", "C", "Si", "C", "Si", "C", "Si", "C", "Si", "C", "Si", "C", "Si", "C", "Si", "C", "Si", "C", "Si", "C", "Si", "C", "Si", "C", "Si", "C", "Si", "C", "Si", "C", "Si", "C", "Si", "C", "Si", "C", "Si", "C", "Si", "C", "Si", "C", "Si", "C", "Si", "C", "Si", "C", "Si", "C", "Si", "Si", "Si", "Si", "C", "C", "C", "C", "C", "C", "Si", "Si", "Si", "C", "C", "Si", "Si", "C", "Si", "C", "Si", "Si", "C", "C", "Si", "C", "Si", "C", "Si", "C", "C", "Si", "Ga", "Ga", "Ga", "Ga", "Ga", "Ga", "Ga", "Ga", "Ga", "Ga", "Ga", "Ga", "Ga", "Ga", "Ga", "Ga", "Ga", "Ga", "Ga", "Ga", "Ga", "Ga", "Ga", "Ga", "Ga", "Ga", "Ga"], "cartesian_positions_angstrom": [[-7.249, -6.17, -15.322], [-0.66, -2.509, -13.072], [-4.211, -2.128, -13.514], [-5.473, -9.265, -12.098], [-7.763, -5.343, -12.286], [-5.45, -6.347, -12.684], [-3.211, -7.346, -12.016], [-1.618, -2.891, -10.744], [-4.634, -2.685, -10.937], [-3.294, -4.844, -10.405], [-6.002, -4.778, -10.367], [-5.842, -8.316, -9.827], [-8.751, -8.431, -9.942], [-3.113, -5.582, -8.528], [-1.515, -2.046, -8.472], [-4.584, -2.037, -8.483], [-4.689, -6.631, -8.423], [-6.181, -5.496, -8.481], [-7.683, -6.598, -8.442], [-6.123, -0.992, -8.431], [-3.048, -1.021, -8.388], [-1.539, -3.262, -6.997], [-3.081, -4.374, -7.023], [-4.611, -3.266, -7.017], [-6.162, -4.344, -6.998], [-4.621, -7.632, -6.843], [-7.689, -7.618, -6.864], [-3.073, -8.686, -6.869], [-6.155, -8.705, -6.851], [-7.692, -6.503, -5.377], [-6.157, -1.11, -5.378], [-4.616, -6.505, -5.373], [-3.082, -1.113, -5.36], [-4.616, -2.197, -5.407], [-6.154, -5.412, -5.407], [-1.543, -2.196, -5.403], [-3.076, -5.414, -5.415], [-6.157, -4.354, -3.848], [-7.696, -7.619, -3.848], [-3.079, -4.354, -3.848], [-4.618, -7.619, -3.848], [-3.079, 0.0, -3.848], [-4.618, -3.265, -3.848], [0.0, 0.0, -3.848], [-1.539, -3.265, -3.848], [-4.618, -2.177, -2.309], [-6.157, -5.442, -2.309], [-1.539, -2.177, -2.309], [-3.079, -5.442, -2.309], [-4.618, -6.531, -2.309], [-3.079, -1.088, -2.309], [-7.696, -6.531, -2.309], [-6.157, -1.088, -2.309], [-3.079, 0.0, -0.77], [-4.618, -3.265, -0.77], [0.0, 0.0, -0.77], [-1.539, -3.265, -0.77], [-3.079, -4.354, -0.77], [-4.618, -7.619, -0.77], [-6.157, -4.354, -0.77], [-7.696, -7.619, -0.77], [-4.618, -6.531, 0.77], [-3.079, -1.088, 0.77], [-7.696, -6.531, 0.77], [-6.157, -1.088, 0.77], [-1.539, -2.177, 0.77], [-3.079, -5.442, 0.77], [-4.618, -2.177, 0.77], [-6.157, -5.442, 0.77], [-3.079, -4.354, 2.309], [-4.618, -7.619, 2.309], [-6.157, -4.354, 2.309], [-7.696, -7.619, 2.309], [0.0, 0.0, 2.309], [-1.539, -3.265, 2.309], [-3.079, 0.0, 2.309], [-4.618, -3.265, 2.309], [-1.539, -2.177, 3.848], [-3.079, -5.442, 3.848], [-4.618, -2.177, 3.848], [-6.157, -5.442, 3.848], [-7.696, -6.531, 3.848], [-6.157, -1.088, 3.848], [-4.618, -6.531, 3.848], [-3.079, -1.088, 3.848], [-0.0, -0.005, 5.394], [-1.539, -3.267, 5.392], [-3.078, -0.005, 5.393], [-4.618, -3.266, 5.393], [-6.157, -4.356, 5.387], [-7.696, -7.623, 5.384], [-3.079, -4.355, 5.384], [-4.618, -7.623, 5.387], [-4.616, -6.54, 6.926], [-7.696, -6.539, 6.919], [-1.539, -2.182, 6.937], [-4.619, -2.18, 6.939], [-6.157, -5.444, 6.926], [-3.079, -5.443, 6.92], [-3.078, -1.098, 6.936], [-6.158, -1.097, 6.939], [-4.615, -7.65, 8.46], [-7.692, -7.651, 8.445], [-6.159, -4.344, 8.46], [-3.083, -4.342, 8.451], [-6.155, -8.735, 8.486], [-1.542, -3.252, 8.488], [-4.621, -3.251, 8.491], [-9.231, -8.733, 8.49], [-4.624, -6.54, 9.968], [-6.162, -5.469, 9.955], [-7.704, -6.545, 9.944], [-3.078, -5.474, 9.93], [-1.53, -2.181, 10.065], [-4.612, -2.197, 10.084], [-3.082, -1.098, 10.078], [-6.156, -1.095, 10.085], [-3.013, -4.438, 11.48], [-4.66, -7.561, 11.536], [-6.122, -4.422, 11.506], [-7.744, -7.572, 11.503], [-6.196, -8.612, 11.571], [-4.57, -3.394, 11.56], [-1.494, -3.341, 11.552], [-3.12, -8.616, 11.587], [-5.122, -6.246, 13.045], [-8.025, -6.154, 12.912], [-1.654, -2.484, 13.352], [-4.421, -2.753, 13.464], [-3.216, -0.62, 13.937], [-5.988, -0.743, 13.941], [-3.873, -4.868, 14.894], [-5.396, -7.364, 15.42], [-6.274, -3.364, 15.293], [-3.178, -0.919, 16.606], [-7.513, -5.59, 15.269], [-4.848, -4.244, 17.331], [-6.268, 0.183, 16.259], [-7.348, -7.255, 17.315], [-2.372, -3.364, 16.868], [-4.384, -6.77, 17.948], [-6.41, -1.958, 17.565], [-4.147, -0.181, 19.42], [-8.409, -5.151, 18.652], [-4.576, -2.702, 19.362], [-6.786, 0.09, 19.788], [-6.393, -6.307, 19.794], [-1.973, -2.11, 19.651], [-3.393, 0.599, 21.81], [-7.728, -4.234, 21.122], [-5.393, -3.227, 21.641], [-0.936, 1.323, 22.243]]}}, {"contact_face": "(111)", "contact_strains_percent": [5.7, -3.2], "area_angstrom2": 53.6, "formula": "C64Ga32Si64", "electron_barrier_eV": 0.83, "hole_barrier_eV": 1.39, "interface_energy_J_per_m2": 1.84, "rough_electron_barriers_at_the_semiconductors_upper_and_lower_faces_from_the_field_in_its_middle_eV": [0.91, 0.75], "k_mesh": [6, 4, 1], "largest_force_eV_per_angstrom": 0.075, "relaxation_settled": true, "thickest_mixed_layer_angstrom": 0.0, "contact_atoms": 32, "contact_atoms_over_3.6_angstrom_from_the_semiconductors": 23, "structure_from_the_learned_potential": {"lattice_angstrom": [[-6.157, 0.0, 0.0], [-3.079, -8.707, 0.0], [-2.199, 2.534, 36.706]], "species": ["Ga", "Ga", "Ga", "Ga", "Ga", "Ga", "Ga", "Ga", "Ga", "Ga", "C", "Si", "C", "Si", "C", "Si", "Si", "C", "C", "Si", "Si", "C", "Si", "C", "C", "Si", "Si", "C", "C", "Si", "Si", "Si", "C", "C", "C", "C", "C", "Si", "C", "Si", "Si", "Si", "Si", "C", "Si", "C", "Si", "C", "Si", "C", "Si", "C", "Si", "C", "Si", "C", "Si", "C", "Si", "C", "Si", "C", "Si", "C", "Si", "C", "Si", "C", "Si", "C", "Si", "C", "Si", "C", "Si", "C", "Si", "C", "Si", "C", "Si", "C", "Si", "C", "Si", "C", "Si", "C", "Si", "C", "Si", "C", "Si", "C", "Si", "C", "Si", "C", "Si", "C", "Si", "C", "Si", "C", "Si", "C", "Si", "Si", "Si", "Si", "C", "C", "C", "C", "C", "C", "C", "Si", "Si", "Si", "C", "Si", "Si", "C", "Si", "C", "C", "C", "Si", "Si", "C", "Si", "Si", "Si", "C", "Si", "C", "C", "Ga", "Ga", "Ga", "Ga", "Ga", "Ga", "Ga", "Ga", "Ga", "Ga", "Ga", "Ga", "Ga", "Ga", "Ga", "Ga", "Ga", "Ga", "Ga", "Ga", "Ga", "Ga"], "cartesian_positions_angstrom": [[-5.051, -4.857, -21.453], [-2.792, -7.314, -16.208], [-5.646, -3.366, -15.181], [-2.229, -4.557, -15.111], [-5.391, -0.813, -15.255], [-4.574, -7.205, -14.054], [-3.034, -0.415, -13.546], [-6.664, -4.041, -12.993], [-8.692, -8.422, -12.965], [-3.452, -3.994, -12.956], [-6.075, -1.12, -11.554], [-4.657, -6.433, -11.615], [-6.253, -5.444, -11.575], [-1.47, -2.167, -11.532], [-3.025, -1.112, -11.597], [-7.804, -6.505, -11.541], [-4.544, -2.204, -11.512], [-3.138, -5.382, -11.509], [-4.612, -7.612, -10.092], [-6.148, -8.69, -10.078], [-9.221, -8.72, -10.029], [-7.695, -7.613, -10.009], [-6.184, -4.37, -10.001], [-1.538, -3.254, -9.984], [-4.63, -3.29, -9.975], [-3.078, -4.348, -9.973], [-4.62, -6.539, -8.496], [-3.084, -1.071, -8.508], [-6.162, -1.084, -8.467], [-7.688, -6.531, -8.462], [-1.547, -2.161, -8.462], [-4.621, -2.17, -8.464], [-6.151, -5.452, -8.47], [-3.079, -5.453, -8.452], [-4.611, -7.619, -6.942], [-4.619, -3.269, -6.927], [-1.541, -3.256, -6.924], [-6.154, -8.707, -6.945], [-7.695, -7.623, -6.929], [-6.163, -4.35, -6.936], [-3.076, -8.711, -6.926], [-3.074, -4.354, -6.919], [-7.694, -6.534, -5.389], [-6.156, -1.089, -5.386], [-4.621, -6.528, -5.392], [-3.078, -1.092, -5.396], [-4.62, -2.178, -5.39], [-6.161, -5.436, -5.396], [-1.535, -2.175, -5.385], [-3.077, -5.446, -5.384], [-6.157, -4.354, -3.848], [-7.696, -7.619, -3.848], [-3.079, -4.354, -3.848], [-4.618, -7.619, -3.848], [-3.079, 0.0, -3.848], [-4.618, -3.265, -3.848], [0.0, 0.0, -3.848], [-1.539, -3.265, -3.848], [-4.618, -2.177, -2.309], [-6.157, -5.442, -2.309], [-1.539, -2.177, -2.309], [-3.079, -5.442, -2.309], [-4.618, -6.531, -2.309], [-3.079, -1.088, -2.309], [-7.696, -6.531, -2.309], [-6.157, -1.088, -2.309], [-3.079, 0.0, -0.77], [-4.618, -3.265, -0.77], [0.0, 0.0, -0.77], [-1.539, -3.265, -0.77], [-3.079, -4.354, -0.77], [-4.618, -7.619, -0.77], [-6.157, -4.354, -0.77], [-7.696, -7.619, -0.77], [-4.618, -6.531, 0.77], [-3.079, -1.088, 0.77], [-7.696, -6.531, 0.77], [-6.157, -1.088, 0.77], [-1.539, -2.177, 0.77], [-3.079, -5.442, 0.77], [-4.618, -2.177, 0.77], [-6.157, -5.442, 0.77], [-3.079, -4.354, 2.309], [-4.618, -7.619, 2.309], [-6.157, -4.354, 2.309], [-7.696, -7.619, 2.309], [0.0, 0.0, 2.309], [-1.539, -3.265, 2.309], [-3.079, 0.0, 2.309], [-4.618, -3.265, 2.309], [-1.539, -2.177, 3.848], [-3.079, -5.442, 3.848], [-4.618, -2.177, 3.848], [-6.157, -5.442, 3.848], [-7.696, -6.531, 3.848], [-6.157, -1.088, 3.848], [-4.618, -6.531, 3.848], [-3.079, -1.088, 3.848], [-0.001, -0.001, 5.394], [-1.534, -3.264, 5.398], [-3.075, 0.002, 5.391], [-4.609, -3.266, 5.39], [-6.149, -4.356, 5.394], [-7.696, -7.625, 5.386], [-3.073, -4.355, 5.389], [-4.615, -7.616, 5.394], [-1.536, -2.181, 6.944], [-4.612, -6.524, 6.933], [-7.694, -6.528, 6.925], [-4.617, -2.185, 6.936], [-6.152, -5.441, 6.939], [-3.072, -5.437, 6.931], [-3.079, -1.092, 6.933], [-6.156, -1.091, 6.939], [-1.534, -3.269, 8.486], [-4.621, -7.624, 8.47], [-7.709, -7.618, 8.472], [-3.068, -4.361, 8.481], [-6.165, -8.7, 8.465], [-6.152, -4.354, 8.478], [-4.607, -3.267, 8.49], [-3.085, -8.709, 8.476], [-1.553, -2.178, 10.018], [-3.084, -5.448, 10.039], [-4.606, -6.54, 10.02], [-3.077, -1.088, 10.003], [-6.164, -5.453, 10.014], [-6.162, -1.086, 10.024], [-7.682, -6.544, 10.025], [-4.637, -2.176, 10.039], [-1.671, -3.278, 11.562], [-3.214, -4.327, 11.573], [-6.014, -8.706, 11.547], [-6.272, -4.335, 11.554], [-4.48, -7.608, 11.568], [-9.106, -8.706, 11.572], [-7.555, -7.635, 11.574], [-4.748, -3.256, 11.594], [-2.07, -1.816, 12.97], [-7.114, -6.236, 12.993], [-4.112, -6.244, 13.031], [-5.219, -1.866, 13.053], [-6.25, -4.607, 15.555], [-5.452, -7.195, 15.179], [-3.73, -2.397, 15.031], [-8.119, -6.83, 15.236], [-3.734, -4.899, 15.294], [-5.532, -0.517, 15.889], [-6.785, -5.93, 17.874], [-1.111, -1.605, 17.926], [-3.09, -5.984, 17.53], [-3.781, -1.798, 17.522], [-8.692, -8.378, 18.569], [-5.242, -3.853, 18.081], [-8.667, -3.875, 18.836], [-6.352, -8.97, 19.568], [-4.983, -7.683, 17.8], [-6.668, -2.771, 20.388], [-5.313, 0.419, 21.192], [-2.723, -3.941, 21.493]]}, "structure_relaxed_in_r2scan": {"lattice_angstrom": [[-6.157, 0.0, 0.0], [-3.079, -8.707, 0.0], [-3.097, 1.765, 36.57]], "species": ["Ga", "Ga", "Ga", "Ga", "Ga", "Ga", "Ga", "Ga", "Ga", "Ga", "C", "Si", "C", "Si", "C", "Si", "Si", "C", "C", "Si", "Si", "C", "Si", "C", "C", "Si", "Si", "C", "C", "Si", "Si", "Si", "C", "C", "C", "C", "C", "Si", "C", "Si", "Si", "Si", "Si", "C", "Si", "C", "Si", "C", "Si", "C", "Si", "C", "Si", "C", "Si", "C", "Si", "C", "Si", "C", "Si", "C", "Si", "C", "Si", "C", "Si", "C", "Si", "C", "Si", "C", "Si", "C", "Si", "C", "Si", "C", "Si", "C", "Si", "C", "Si", "C", "Si", "C", "Si", "C", "Si", "C", "Si", "C", "Si", "C", "Si", "C", "Si", "C", "Si", "C", "Si", "C", "Si", "C", "Si", "C", "Si", "Si", "Si", "Si", "C", "C", "C", "C", "C", "C", "C", "Si", "Si", "Si", "C", "Si", "Si", "C", "Si", "C", "C", "C", "Si", "Si", "C", "Si", "Si", "Si", "C", "Si", "C", "C", "Ga", "Ga", "Ga", "Ga", "Ga", "Ga", "Ga", "Ga", "Ga", "Ga", "Ga", "Ga", "Ga", "Ga", "Ga", "Ga", "Ga", "Ga", "Ga", "Ga", "Ga", "Ga"], "cartesian_positions_angstrom": [[-3.991, -4.285, -21.368], [-2.65, -7.155, -15.591], [-5.136, -3.509, -15.112], [-2.177, -3.727, -14.935], [-4.764, -0.998, -15.369], [-4.642, -7.143, -14.019], [-3.115, -0.211, -13.335], [-6.631, -4.03, -12.993], [-8.712, -8.423, -13.04], [-3.633, -4.04, -12.976], [-6.065, -1.089, -11.569], [-4.701, -6.464, -11.575], [-6.275, -5.45, -11.558], [-1.421, -2.186, -11.559], [-3.008, -1.158, -11.576], [-7.812, -6.508, -11.557], [-4.56, -2.215, -11.516], [-3.175, -5.399, -11.535], [-4.63, -7.627, -10.066], [-6.156, -8.719, -10.052], [-9.231, -8.717, -10.029], [-7.708, -7.625, -10.021], [-6.192, -4.373, -9.993], [-1.544, -3.264, -9.992], [-4.644, -3.285, -9.971], [-3.096, -4.345, -9.985], [-4.622, -6.542, -8.489], [-3.094, -1.087, -8.488], [-6.174, -1.083, -8.473], [-7.699, -6.544, -8.471], [-1.552, -2.173, -8.466], [-4.638, -2.175, -8.46], [-6.162, -5.459, -8.465], [-3.08, -5.454, -8.466], [-4.624, -7.623, -6.941], [-4.624, -3.267, -6.923], [-1.546, -3.268, -6.928], [-6.165, -8.711, -6.938], [-7.703, -7.624, -6.929], [-6.162, -4.359, -6.928], [-3.086, -8.71, -6.931], [-3.085, -4.359, -6.927], [-7.7, -6.534, -5.389], [-6.161, -1.089, -5.39], [-4.622, -6.533, -5.393], [-3.081, -1.088, -5.393], [-4.621, -2.178, -5.386], [-6.161, -5.444, -5.388], [-1.543, -2.179, -5.388], [-3.082, -5.444, -5.388], [-6.157, -4.354, -3.848], [-7.696, -7.619, -3.848], [-3.079, -4.354, -3.848], [-4.618, -7.619, -3.848], [-3.079, 0.0, -3.848], [-4.618, -3.265, -3.848], [0.0, 0.0, -3.848], [-1.539, -3.265, -3.848], [-4.618, -2.177, -2.309], [-6.157, -5.442, -2.309], [-1.539, -2.177, -2.309], [-3.079, -5.442, -2.309], [-4.618, -6.531, -2.309], [-3.079, -1.088, -2.309], [-7.696, -6.531, -2.309], [-6.157, -1.088, -2.309], [-3.079, 0.0, -0.77], [-4.618, -3.265, -0.77], [0.0, 0.0, -0.77], [-1.539, -3.265, -0.77], [-3.079, -4.354, -0.77], [-4.618, -7.619, -0.77], [-6.157, -4.354, -0.77], [-7.696, -7.619, -0.77], [-4.618, -6.531, 0.77], [-3.079, -1.088, 0.77], [-7.696, -6.531, 0.77], [-6.157, -1.088, 0.77], [-1.539, -2.177, 0.77], [-3.079, -5.442, 0.77], [-4.618, -2.177, 0.77], [-6.157, -5.442, 0.77], [-3.079, -4.354, 2.309], [-4.618, -7.619, 2.309], [-6.157, -4.354, 2.309], [-7.696, -7.619, 2.309], [0.0, 0.0, 2.309], [-1.539, -3.265, 2.309], [-3.079, 0.0, 2.309], [-4.618, -3.265, 2.309], [-1.539, -2.177, 3.848], [-3.079, -5.442, 3.848], [-4.618, -2.177, 3.848], [-6.157, -5.442, 3.848], [-7.696, -6.531, 3.848], [-6.157, -1.088, 3.848], [-4.618, -6.531, 3.848], [-3.079, -1.088, 3.848], [0.001, -0.003, 5.39], [-1.54, -3.268, 5.387], [-3.078, -0.004, 5.391], [-4.618, -3.267, 5.391], [-6.157, -4.357, 5.39], [-7.695, -7.621, 5.388], [-3.079, -4.357, 5.391], [-4.617, -7.622, 5.388], [-1.536, -2.183, 6.928], [-4.619, -6.537, 6.93], [-7.698, -6.536, 6.93], [-4.615, -2.184, 6.937], [-6.156, -5.448, 6.928], [-3.079, -5.448, 6.93], [-3.078, -1.094, 6.93], [-6.156, -1.095, 6.928], [-1.527, -3.278, 8.462], [-4.627, -7.627, 8.471], [-7.707, -7.628, 8.469], [-3.065, -4.362, 8.474], [-6.166, -8.717, 8.475], [-6.147, -4.365, 8.473], [-4.606, -3.276, 8.482], [-3.088, -8.718, 8.47], [-1.564, -2.204, 10.005], [-3.072, -5.445, 10.015], [-4.589, -6.536, 10.012], [-3.074, -1.104, 10.01], [-6.153, -5.455, 10.011], [-6.162, -1.107, 10.005], [-7.672, -6.554, 10.016], [-4.641, -2.192, 10.035], [-1.685, -3.278, 11.557], [-3.234, -4.337, 11.575], [-5.987, -8.714, 11.56], [-6.314, -4.364, 11.57], [-4.456, -7.616, 11.552], [-9.103, -8.716, 11.542], [-7.544, -7.669, 11.557], [-4.782, -3.261, 11.606], [-1.965, -1.837, 12.975], [-7.102, -6.276, 12.975], [-3.934, -6.281, 13.016], [-5.333, -1.919, 13.112], [-6.818, -4.865, 16.005], [-5.625, -7.023, 14.956], [-3.584, -2.546, 14.964], [-8.472, -6.829, 15.062], [-4.23, -4.885, 15.338], [-5.067, -0.537, 15.615], [-6.739, -4.902, 18.613], [-0.665, -1.186, 17.425], [-2.787, -5.758, 17.566], [-3.357, -1.528, 17.375], [-9.557, -7.748, 19.001], [-4.541, -3.843, 17.703], [-8.686, -3.197, 19.215], [-6.593, -7.381, 19.326], [-5.43, -7.927, 17.235], [-6.121, -2.503, 19.41], [-5.013, 0.491, 21.16], [-3.54, -4.162, 21.403]]}}], "notes_on_the_results": {"notes": ["in cells 1, 2 and 3 the thin contact has sheared, changed its structure or lost its order, as most atoms in its middle have left its crystal's sites, and the interface energy includes what that gained"]}, "run_times": ["structure search with the learned potential PET-MAD, 4 runs (142 to 160 atoms): 655 to 962 s each on 16 vCPUs (AMD EPYC, Intel Xeon).", "r²SCAN relaxation in our DFT code, 2 runs (152 to 160 atoms): 86 to 266 s each on 16 vCPUs (AMD EPYC).", "r²SCAN single point in our DFT code, 2 runs (152 to 160 atoms): 178 to 303 s each on 16 vCPUs (AMD EPYC, Intel Xeon).", "structure search with the learned potential PET-MAD (146 atoms): 790 s on 16 vCPUs (Intel Xeon).", "r²SCAN relaxation of a contact's cell in our DFT code (146 atoms): 70 s on 16 vCPUs (Intel Xeon).", "r²SCAN single point of a contact's cell in our DFT code (146 atoms): 299 s on 16 vCPUs (Intel Xeon).", "r²SCAN single point of the bulk semiconductor in our DFT code (2 atoms): 6 s on 16 vCPUs (Intel Xeon).", "r²SCAN single points of the bulk references in our DFT code, 3 runs (2 to 4 atoms): 6 to 9 s each on 8 vCPUs (AMD EPYC, Intel Xeon).", "r²SCAN single points of the bulk references in our DFT code (2 atoms): 4 s on 16 vCPUs (AMD EPYC)."]}